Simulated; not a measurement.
{"formula": "C18H18O2", "space_group": "P-1", "property": "relaxed structure and formation energy", "method": {"name": "r²SCAN+rVV10", "program": "dft", "known_error": "On molecular and organic crystals with hydrogen in our tests, none with a Hubbard U, it put 14 formation energies 0.1 eV per atom below their measured enthalpies, and made volumes 5% too small, on average. Its competing phases and elements may have used any of our builds. Put on one zero, their energies agreed within 0.13 meV per atom in nine of ten, but about one magnetic run in fifty ended in another state."}, "notes": ["The hull is built from a list of measured and predicted phases of these elements, in the same method. Most of those were relaxed by a learned potential and then loosely by DFT, which in a few left the potential's cell as it was.", "The formation energy leaves out zero-point energy, which matters with so much hydrogen.", "The cohesive energy is relative to free atoms, and not to free molecules.", "An organic compound can lie far above the hull and still keep, since its bonds change only over high barriers.", "The groups are judged by their atoms' distances, and leave out bonds to metals.", "A label such as C1 counts that element's sites, in the structure's order.", "The formation energy is relative to graphite, H₂ molecules and O₂ molecules.", "Our list of phases has no other structure of this formula, so none was compared.", "In a crystal of molecules, the gap in r²SCAN+rVV10 was typically 35 to 45% narrower than by G₀W₀ in our tests."], "values": {"formation_energy_eV_per_atom": -0.135, "energy_above_hull_meV_per_atom": 152, "cohesive_energy_eV_per_atom": 5.04, "band_gap_eV": 3.2, "gap_is_direct": false, "least_direct_gap_eV": 3.28, "density_g_per_cm3": 1.35, "volume_Å3_per_atom": 8.6, "magnetic_order": "none", "covalent_groups_of_non_metals_per_formula_unit": {"C18H18O2": 1}, "dimensions_of_bonding": 0, "is_polar": false, "nearest_neighbours_Å": {"C–H": 1.08, "C–O": 1.22, "C–C": 1.39}, "neighbours": {"C1, C4, C5, C6 and C8": "1 H at 1.08 to 1.09 Å and 2 C at 1.39 to 1.40 Å (C–C–C 120 to 121°)", "C2": "3 C (2 at 1.40 and 1 at 1.49 Å)", "C3": "1 O at 1.22 Å and 2 C at 1.49 and 1.51 Å", "C7 and C9": "2 H at 1.09 to 1.10 Å (105 to 107° apart) and 2 C at 1.51 to 1.52 Å (C–C–C 112 to 113°)", "H1, H2, H3, H4, H5, H6, H7, H8 and H9": "1 C at 1.08 to 1.10 Å", "O": "1 C at 1.22 Å"}, "lowest_mixture_of_other_formulas": [{"formula": "CH4", "space_group": "I-43m", "share_of_atoms": 0.461, "formation_energy_eV_per_atom": -0.258, "structure_is_from": "the Materials Project"}, {"formula": "C", "share_of_atoms": 0.382}, {"formula": "H2O", "space_group": "R-3", "share_of_atoms": 0.158, "formation_energy_eV_per_atom": -1.067, "structure_is_from": "the Materials Project"}], "energy_above_that_mixture_meV_per_atom": 152}, "measured": ["Measured at 173 K: a = 5.748 Å, b = 7.648 Å, c = 8.282 Å, α = 95.41°, β = 105.27° and γ = 95.21° (Ton and Bolte, Acta Crystallographica E, 2004; COD 2203730). The relaxed volume is 5.8% smaller. In the measured cell, the relaxed fractional coordinates put every atom but H within 0.05 Å of its measured place, and every H within 0.20 Å. A measured place of H is often rough, above all where it was found with X-rays, which hardly see H and put it too near the atom that it is bonded to.", "Measured: volume 9.13 Å³/atom (173 K, diffraction)."], "structure": {"cell": {"a": 5.681, "b": 7.368, "c": 8.149, "alpha": 94.88, "beta": 104.74, "gamma": 94.34}, "sites": [["C", "2i", 0.0112, 0.2168, 0.2317], ["C", "2i", 0.0376, 0.7562, 0.4814], ["C", "2i", 0.053, 0.2988, 0.7061], ["C", "2i", 0.1033, 0.2766, 0.4042], ["C", "2i", 0.2212, 0.8768, 0.8283], ["C", "2i", 0.2722, 0.8476, 0.5438], ["C", "2i", 0.3065, 0.3968, 0.7752], ["C", "2i", 0.3641, 0.9083, 0.7159], ["C", "2i", 0.3765, 0.4437, 0.9675], ["H", "2i", 0.1171, 0.2446, 0.142], ["H", "2i", 0.2346, 0.5166, 1.0053], ["H", "2i", 0.2849, 0.3492, 0.449], ["H", "2i", 0.2894, 0.9222, 0.9634], ["H", "2i", 0.3154, 0.5211, 0.7108], ["H", "2i", 0.3793, 0.8704, 0.4536], ["H", "2i", 0.3828, 0.3162, 0.0277], ["H", "2i", 0.4388, 0.3126, 0.7368], ["H", "2i", 0.4533, 0.0203, 0.2385], ["O", "2i", 0.0767, 0.7363, 0.1995]], "relaxed_in": "r²SCAN+rVV10", "before_relaxation": {"source": "a measured one from the Crystallography Open Database", "space_group": "P-1", "cell": {"a": 5.748, "b": 7.648, "c": 8.282, "alpha": 95.41, "beta": 105.27, "gamma": 95.21}, "sites": [["C", "2i", 0.0131, 0.2172, 0.2373], ["C", "2i", 0.0355, 0.7562, 0.4812], ["C", "2i", 0.0542, 0.3008, 0.7058], ["C", "2i", 0.1036, 0.2771, 0.4083], ["C", "2i", 0.2153, 0.8762, 0.8236], ["C", "2i", 0.2663, 0.8486, 0.5447], ["C", "2i", 0.3058, 0.3991, 0.7763], ["C", "2i", 0.3556, 0.9088, 0.7153], ["C", "2i", 0.3763, 0.4455, 0.9672], ["H", "2i", 0.1086, 0.2408, 0.1623], ["H", "2i", 0.2526, 0.5129, 0.999], ["H", "2i", 0.2612, 0.3411, 0.4499], ["H", "2i", 0.2761, 0.9183, 0.9402], ["H", "2i", 0.315, 0.5094, 0.7236], ["H", "2i", 0.3638, 0.8707, 0.4707], ["H", "2i", 0.3787, 0.3351, 0.0208], ["H", "2i", 0.4245, 0.3255, 0.7458], ["H", "2i", 0.4867, 0.0276, 0.2425], ["O", "2i", 0.0753, 0.7327, 0.2039]]}}, "notes_on_the_results": {"notes": ["DFT reaches this structure both by itself and after a learned potential has taken the relaxation's first steps. No distortion of lower symmetry was looked for, except any that an order of spins or orbitals brings, so the crystal may be unstable against one.", "Its volume ends 6% smaller than in the measured structure from which it began. The calculation leaves out thermal and zero-point expansion.", "The strongest bonds, judged by their lengths, form separate C₁₈H₁₈O₂ groups, and the shortest contact between those is H–H at 2.03 Å. Between atoms other than H it is C–O at 3.42 Å.", "No moments survive from a start with parallel spins.", "The band gap is indirect, from the zone-boundary point k = (0, 0.5, 0) to a point near k = (0.5, −0.29, 0). The least direct gap lies at the zone-boundary point k = (0.5, −0.5, 0). Here k is in the reciprocal axes of the conventional cell."]}, "run_times": {"relaxation_and_ground_state": ["The learned potential PET-MAD, first guess at the structure, which DFT may not use (38 atoms): 31 s on 4 vCPUs (AMD EPYC).", "r²SCAN+rVV10 single point, 2 runs (38 atoms, 36 k-points, spin-polarised): 8 to 9 s each on 16 vCPUs (AMD EPYC).", "r²SCAN+rVV10 relaxation, 5 runs (38 atoms): from 9 s (36 k-points, 2 steps) to 22 s (36 k-points, 14 steps) on 16 vCPUs (AMD EPYC), summing to 73 s.", "r²SCAN+rVV10 single point with band energies, 2 runs (38 atoms, 36 k-points): 9 s (bands at 45 k-points) and 12 s (bands at 130 k-points) on 16 vCPUs (AMD EPYC).", "Together these used 32 vCPU-minutes."]}}